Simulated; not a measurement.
{"formula": "Ca6Ge2NF", "space_group": "Fm-3m", "property": "infrared spectrum", "method": {"name": "r²SCAN, from the harmonic vibrations at Γ and the Born charges", "program": "dft", "known_error": "In our tests of r²SCAN on 200 measured infrared and Raman lines of 41 crystals, half of the frequencies were within 1.6% and nine in ten within 7%, soft ones worst, but no intensity was compared with a measurement."}, "notes": ["By symmetry, the optical modes are A1g + Eg + 2T2g, seen in Raman spectra alone; 4T1u, seen in infrared spectra alone; and T1g + T2u, seen in neither.", "Only a few kinds of bond are examined in naming a mode's motion, so it may also stretch others.", "The lines are at their harmonic, transverse frequencies, and a negative one is imaginary. Stability away from Γ wasn't calculated. Intensities are areas, averaged over directions and for a mole of the formula as it's written. A relative one has the largest as 100, and is null where symmetry forbids the line. Only the main shares of the kinetic energy are given."], "caution": "Some of these results are doubtful; see the notes after them.", "structure": {"cell": {"a": 9.545}, "sites": [["Ca", "24e", 0.2424, 0, 0], ["Ge", "8c", 0.25, 0.25, 0.25], ["N", "4a", 0, 0, 0], ["F", "4b", 0.5, 0.5, 0.5]], "relaxed_in": "r²SCAN", "starting_structure": "a calculated one from the Alexandria database"}, "values": {"infrared_active_lines": 4, "strongest_line_cm-1": null, "as_calculated_for_the_unstable_structure": {"strongest_line_cm-1": 471, "its_intensity_km_per_mol": 2906, "total_intensity_km_per_mol": 7099, "highest_polar_longitudinal_frequency_cm-1": 491, "lines": [{"frequency_cm-1": -60, "symmetry": "T1g", "relative_intensity": null, "raman_active": false, "kinetic_energy": "Ca 100%"}, {"frequency_cm-1": 104, "symmetry": "T1u", "relative_intensity": 83, "raman_active": false, "kinetic_energy": "Ge 64%, Ca 35%"}, {"frequency_cm-1": 111, "symmetry": "T2g", "relative_intensity": null, "raman_active": true, "kinetic_energy": "Ge 99%"}, {"frequency_cm-1": 123, "symmetry": "T2u", "relative_intensity": null, "raman_active": false, "kinetic_energy": "Ca 100%"}, {"frequency_cm-1": 207, "symmetry": "T2g", "relative_intensity": null, "raman_active": true, "kinetic_energy": "Ca 99%"}, {"frequency_cm-1": 222, "symmetry": "Eg", "relative_intensity": null, "raman_active": true, "kinetic_energy": "Ca 100%"}, {"frequency_cm-1": 236, "symmetry": "T1u", "relative_intensity": 61, "raman_active": false, "kinetic_energy": "F 80%, Ca 17%", "motion": "stretches Ca–F"}, {"frequency_cm-1": 267, "symmetry": "T1u", "relative_intensity": 0, "raman_active": false, "kinetic_energy": "Ca 82%", "motion": "stretches Ca–F"}, {"frequency_cm-1": 365, "symmetry": "A1g", "relative_intensity": null, "raman_active": true, "kinetic_energy": "Ca 100%"}, {"frequency_cm-1": 471, "symmetry": "T1u", "relative_intensity": 100, "raman_active": false, "kinetic_energy": "N 92%", "motion": "stretches Ca–N"}]}}, "ground_state": {"method": "r²SCAN", "program": "dft", "energy_above_hull_meV_per_atom": 0, "magnetic_order": "none"}, "notes_on_the_results": {"notes": ["The second strongest line, at 104 cm⁻¹, is 83% as strong as the strongest, so a small error could make them change places. No line or strength counts as a value, since the structure is unstable.", "The Born charges, as means over directions and each element's atoms, are 2.25 for Ca, −3.71 for Ge, −3.63 for N and −2.45 for F. A line's dipole needn't follow from the mean Born charges, since their principal values run from 1.61 to 2.57 for Ca. A flat surface's strongest phonon polariton, at which the permittivity is −1, lies at 489 cm⁻¹.", "An imaginary frequency means that in r²SCAN the crystal would distort along that vibration. Moving the atoms along the vibration at 60i cm⁻¹ would lower the space group to I4/m, R-3 or C2/m, or further, depending on how its components are combined.", "The remaining notes are on the crystal's structure and ground state.", "In r²SCAN, a gap as narrow as this crystal's is often half the real one, or less."]}, "run_times": {"this_property": ["r²SCAN DFPT Γ-point phonons, permittivity and Born charges with their ground state (10 atoms, 6×6×6 k-mesh, 13×13×13 k-mesh for the density and further k-points of its own for the field's response): 1.9 min on 16 vCPUs (AMD EPYC)."]}}